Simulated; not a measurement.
{"fragment": "SiH3N(CH3)2", "formula": "SiC2H9N", "covered_by": "O*, 12 in the cell, or 12.3 a nm²", "face": "CsCl-type RuSi(110)", "about": "Part of a network of reactions for the thermal atomic layer deposition of RuSi on itself. The slab was cut from the crystal at rev-vdW-DF2's lattice (a = 2.931 Å), and is 6.3 Å thick, with its lowest 50% of atoms held and Ru and Si outermost. In rev-vdW-DF2 it had the lowest surface energy of 8 endings of 5 low-index faces that aren't polar, each in its smallest cell, at chemical potentials midway between those of the film's equilibria with its two neighbouring solids. In rev-vdW-DF2's tests of this slab with Cl, CO and an adatom, a finer k-mesh than the energies' moved an energy of adsorption by up to 0.03 eV (1.5%), a wider cell (where the site was the same) by 0.02 eV (1.1%), and more held layers by 0.04 eV (2.2%), where the percentages are of those energies' mean size. The film is taken to be this form of the crystal, though it may grow in another, or be amorphous.", "method": "Plane-wave PAW DFT in our DFT code. rev-vdW-DF2 made the structures and vibrations, from starts that learned potentials proposed, and r²SCAN+rVV10, optB88-vdW and RPBE are single points on those structures. optB88-vdW is close kin to rev-vdW-DF2, so their agreement shows little. RPBE has no dispersion, so it binds large fragments too weakly, to the slab and to each other. A star marks what is adsorbed. Energies are electronic, with no zero-point energy unless they say so. PET-MAD ran with D3 dispersion. The slab is Ru32Si32, with its lowest 32 atoms held, in a cell of 0.97 nm² by 25 Å, with a dipole correction. Its k-mesh is 2×2 shifted for structures and 3×3 for energies, which are extrapolated from a Gaussian smearing of 0.2 eV. Each energy had a search for lower electronic states. rev-vdW-DF2's also tested for a magnet, and the other methods have spin only where it found one. In a bond or a structure the slab's atoms are marked (s) and the layer's (l), and z is from the slab's highest atom under the layer alone. Atoms count as bonded within 1.22 times the sum of their covalent radii plus 0.1 Å, and hollows of different stacking aren't told apart. Wavenumbers are with the slab held still, so by the reduced mass the stretch of a bond to one of its atoms is too low, by up to about half where that atom is much the lighter. The layer is held still too, so the stretch of a heavy atom's bond to one of its light atoms can be several times too low. The layer's copies are spectators, and whatever the equation names is added to them. Every structure has that same count, which stay whole on the slab but are arranged anew, and its energy is taken against the layer alone, as its own search arranged it, which needn't be the lowest way. What is added can squeeze the spectators into the rest of a small cell, which can cost more than on a wide face at this coverage. Only a metal atom that is added, bare or in a complex, may bond to spectators, and not if one of its ligands is their like. Any other bond to one counts as another species, and so as another step. Whether such a layer would form, or last at a process's temperature, isn't tested here.", "the_layer_alone_in_rev-vdW-DF2": {"copies_by_their_bonds": {"O to 2 Si": 6, "O to 2 Ru and 1 Si": 4, "O to 1 Ru and 2 Si": 2}, "it_rebuilds_the_face": "It moves atoms of the slab by up to about 1.5 Å."}, "known_errors": ["Against 9 binding energies of H, O and small molecules on Ru, Rh and Ir, derived from measurements, the mean absolute error was 0.33 eV (29% of the mean size) in rev-vdW-DF2, 0.49 (43%) in r²SCAN+rVV10, 0.33 (29%) in optB88-vdW and 0.29 (25%) in RPBE. In rev-vdW-DF2, all of them were too strong. RPBE's error is mostly that of NH₃ and two alkanes, which it binds too weakly or not at all. In rev-vdW-DF2, 7 differences between them of over 0.2 eV (0.61 on average) were 25% off, and 100% had the right sign. So rev-vdW-DF2 missed our pass mark (0.2 eV and 25%, with differences under 50% off and 85% right in sign). Trends between faces are barely tested. No measured case had a halogen, a precursor or a large ligand, or was on Mo or a compound.", "That check is of clean faces. Among spectators only two values were checked, water's binding among O on Ru and CO's barrier to burning among O on Rh (with 0.44 of a layer, against the measured 0.5), and the mean absolute error was 0.18 eV (20% of the mean size) in rev-vdW-DF2, 0.33 (37%) in r²SCAN+rVV10, 0.18 (21%) in optB88-vdW and 0.27 (30%) in RPBE. These are too few for a pass.", "A lower arrangement may exist. A fragment that is no step's reactant has seldom had such a start.", "Of 161 random states and tops on covered faces, a search twice as long from another seed found one lower by over 0.1 eV for 29 (18%), by 1.12 eV at most, and only a higher one for 25. It found one for 1 of the 2 that had none.", "In 14 random cases with no spin in the narrower cells, VASP's r²SCAN+rVV10 gave the saddles' heights over their two ends within 0.008 eV of this program's on average (1.0% of their mean size), and 0.04 eV at worst."], "search": "The learned potential PET-MAD relaxed 112 starts, and then 96 changes to the lowest. The starts brought the free molecule down onto the layer or into a hole in it, or took its poses from the clean face, so a lower form may lie behind a barrier. Some were set aside, as it broke up (15 starts); it bonded to a spectator (9 starts); one of the slab's atoms left its site (9 starts); two spectators came within bonding distance (1 start). Another learned potential relaxed the lowest again. DFT relaxed 7 of the proposed structures.", "reaction": "SiH3N(CH3)2(g) → SiH3N(CH3)2*", "its_energy_eV": {"covered": {"r²SCAN+rVV10": -0.47, "optB88-vdW": -0.6, "RPBE": 0.26, "signs": "differ, but only by RPBE's"}, "clean": {"rev-vdW-DF2": -2.11, "r²SCAN+rVV10": -2.32, "optB88-vdW": -1.94, "RPBE": -0.89}}, "rise_from_the_clean_face_eV": {"r²SCAN+rVV10": 1.85, "optB88-vdW": 1.34, "RPBE": 1.14, "signs": "agree"}, "in_rev-vdW-DF2": {"bonded": "it lies clear of the slab", "bonded_on_the_clean_face": "N to 1 Si; Si to 2 Ru and 1 Si; H to 1 Ru (×2)", "bonds_to_the_slab_Å": "none, and the nearest contact is 2.80 Å", "own_bonds_Å": {"C1–N5": 1.45, "N5–C6": 1.44, "N5–Si10": 1.74, "Si10–H11": 1.5, "Si10–H12": 1.49, "Si10–H13": 1.49}, "bader_charge_e": 0.09, "bader_charges_e": {"C1": 0.34, "N5": -1.42, "C6": 0.35, "Si10": 2.76}, "work_function_eV": {"the_layer_alone": 5.44, "with_it": 5.18}, "wavenumbers_cm-1": "25 36 54 61 72 93 150 167 224 262 275 363 646 669 696 897 924 950 989 1051 1076 1113 1177 1257 1387 1405 1415 1423 1428 1451 2115 2160 2178 2707 2837 2901 2919 3000 3008", "to_the_nearest_spectators_Å": ["H3–O(l) 2.81", "H7–O(l) 3.07", "H8–O(l) 3.16"], "structure_Å": "C1 0.00 0.00 2.51; H2 -0.59 -0.59 3.23; H3 -0.55 0.00 1.54; H4 0.96 -0.52 2.34; N5 0.23 1.34 3.01; C6 1.12 2.13 2.19; H7 2.07 1.60 2.01; H8 0.69 2.35 1.18; H9 1.34 3.10 2.67; Si10 -0.91 2.06 4.12; H11 -2.26 2.31 3.53; H12 -1.08 1.11 5.25; H13 -0.32 3.35 4.57; O(l) -2.65 1.61 0.60; O(l) 2.86 -0.48 -0.10; O(l) 0.24 5.07 -0.36"}, "notes": ["SiH3N(CH3)2* is bound differently on the clean face (N to 1 Si; Si to 2 Ru and 1 Si; H to 1 Ru (×2)), so the two faces' values are of unlike states."], "doubts": ["Some of these results are doubtful; see the notes after them."], "notes_on_the_results": {"doubts": ["SiH3N(CH3)2*, with the layer, moves an atom of the slab by about 2.07 Å, so it doesn't simply lie on the face as that was cut.", "In rev-vdW-DF2 1 of 7 starts of SiH3N(CH3)2* didn't stay as they were. The lowest of those moved an atom of the surface by 2.2 Å, 0.19 eV below the given state, which may be short-lived.", "On PET-MAD 33 of 112 starts of SiH3N(CH3)2* broke up, so it may split where it reaches the slab, as most of those starts put it in a ready hole in the layer. Its state is only the lowest that stayed whole.", "On PET-MAD 52 of 112 starts of SiH3N(CH3)2* on the clean face broke up, so it may split as it lands. Its state is only the lowest that stayed whole."]}, "run_times": ["a search for a fragment's layers with the learned potential PET-MAD (84 atoms): 2,364 s on 16 vCPUs (AMD EPYC).", "anneals by molecular dynamics, and relaxations with a learned potential, and not DFT (76 atoms): 105 s on one shared H100.", "relaxations with a learned potential, and not DFT, 2 runs (76 to 89 atoms): 2 to 3 s each on one shared H100.", "rev-vdW-DF2 relaxation of a slab in our DFT code, 11 runs (76 to 89 atoms): 39 to 648 s each on 16 vCPUs (AMD EPYC, Intel Xeon).", "rev-vdW-DF2 single point on a slab in our DFT code, with a search for lower electronic states, 6 runs (76 to 89 atoms): 17 to 358 s each on 16 vCPUs (AMD EPYC, Intel Xeon).", "a search for a fragment's poses with the learned potential PET-MAD (77 atoms): 728 s on 16 vCPUs (AMD EPYC).", "a search for a fragment's poses among spectators with the learned potential PET-MAD (89 atoms): 801 s on 16 vCPUs (AMD EPYC).", "r²SCAN+rVV10 single point on a slab in our DFT code, with a search for lower electronic states, 3 runs (76 to 89 atoms): 94 to 247 s each on 16 vCPUs (AMD EPYC, Intel Xeon).", "optB88-vdW single point on a slab in our DFT code, with a search for lower electronic states, 3 runs (76 to 89 atoms): 43 to 58 s each on 16 vCPUs (Intel Xeon).", "RPBE single point on a slab in our DFT code, with a search for lower electronic states, 3 runs (76 to 89 atoms): 26 to 46 s each on 16 vCPUs (AMD EPYC, Intel Xeon).", "rev-vdW-DF2 force constants of an adsorbate by finite differences in our DFT code, 3 runs (89 atoms): 254 to 615 s each on 16 vCPUs (AMD EPYC, Intel Xeon)."]}